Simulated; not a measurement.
{"formula": "InHf4Te8", "space_group": "R-3m", "property": "plasma frequency and Fermi velocity", "method": {"name": "r²SCAN+rVV10", "program": "The DFT code and BoltzTraP2 26.3.1", "known_error": "In our tests on 28 metals, its plasma frequencies missed the measured ones by 13% in the median and were mostly too high, most of all in the magnets Fe and FeSn, at 1.7 and 2.6 times the measured."}, "notes": ["BoltzTraP2 interpolated the bands from 489 irreducible k-points. The sums over the Fermi surface are at 300 K, without spin–orbit coupling. The plasma frequency is Drude's, unscreened. All electrons are taken to have one mean free path λ, which isn't calculated. Correlations that make electrons heavier are left out."], "structure": {"cell": {"a": 7.964, "c": 23.35}, "sites": [["In", "3a", 0, 0, 0], ["Hf", "3b", 0, 0, 0.5], ["Hf", "9d", 0.5, 0, 0.5], ["Te", "6c", 0, 0, 0.2416], ["Te", "18h", 0.1649, 0.8351, 0.575]], "relaxed_in": "r²SCAN+rVV10", "starting_structure": "a calculated one from the Alexandria database"}, "values": {"plasma_frequency_eV": 2.14, "rms_fermi_velocity_1e5_m_per_s": 4.05, "resistivity_times_mean_free_path_1e-16_ohm_m2": 45.6, "lowest_plasma_frequency_eV": 0.63, "highest_plasma_frequency_eV": 2.58, "resistivity_times_mean_free_path_along_best_axis_1e-16_ohm_m2": 31.7, "resistivity_times_mean_free_path_along_worst_axis_1e-16_ohm_m2": 387}, "ground_state": {"method": "r²SCAN+rVV10", "program": "dft", "energy_above_hull_meV_per_atom": 45, "magnetic_order": "none"}, "notes_on_the_results": {"notes": ["The plasma frequency is 2.58 eV in the ab plane and 0.63 along c, with a root mean square of 2.14. On their own k-mesh, these sums have 0.35 states per eV and atom at the Fermi level.", "The resistivity times λ is 31.7 × 10⁻¹⁶ Ω m² in the ab plane and 387 along c, with a harmonic mean of 45.6."]}, "run_times": {"this_property": ["r²SCAN+rVV10 single point with band energies, 7 runs (13 atoms, 100 k-points): from 13 s (bands at 28 k-points) to 2.2 min (bands at 320 k-points) on 16 vCPUs, summing to 6.9 min.", "BoltzTraP2, band interpolation and Boltzmann transport, 4 runs (13 atoms): from 2 s (6 bands, 28 irreducible k-points) to 3 s (6 bands, 489 irreducible k-points) on 4 vCPUs (AMD EPYC), summing to 9 s.", "Together these used 1.8 vCPU-hours."]}}